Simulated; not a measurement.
{"formula": "MnPtTeO6", "space_group": "P-31c", "property": "surface energy and band edges", "of": {"face": "(1 0 -1 0)", "termination": "half a plane of Mn2O4, with PtTeO4 at 1.55 Å beneath it as cut"}, "method": {"name": "r²SCAN+U (U = 1.7 eV on Mn) on a slab, with HSE06 for the band edges that are marked so", "program": "dft"}, "notes": ["The cut leaves half of one plane on each side, and a face that ends in a whole plane can have very different values.", "The cut breaks 8.4 Mn–O (2.21 Å), 4.2 Pt–O (2.01 Å) and 4.2 Te–O (1.95 Å) bonds per nm², for the two new faces together.", "With a U, the d or f electrons at a face may have several states, and no other was sought.", "The slab is bare and stoichiometric. A learned potential (PET-OMat) chose its cut and starting positions, from which r²SCAN+U relaxed it, with its middle held.", "The values leave out spin–orbit coupling.", "The remaining notes are on the crystal's structure and ground state.", "In our tests on oxides of divalent Mn or Ni, the gap in r²SCAN with a U was mostly too narrow, by up to 1.8 eV.", "r²SCAN+U can choose the wrong magnetic order, or give one to a crystal that really has none."], "caution": "Some of these results are doubtful; see the notes after them.", "structure": {"cell": {"a": 5.168, "c": 9.218}, "sites": [["Mn", "2b", 0, 0, 0], ["Pt", "2c", "1/3", "2/3", 0.25], ["Te", "2d", "2/3", "1/3", 0.25], ["O", "12i", 0.0093, 0.3585, 0.6353]], "relaxed_in": "r²SCAN+U (U = 1.7 eV on Mn)", "starting_structure": "a calculated one from the Alexandria database", "slab": {"atoms": 90, "thickness_A": 22.4, "surface_cell": {"a": 5.17, "b": 9.22, "gamma": 90.0}}}, "values": {"surface_energy_J_per_m2": null, "ionisation_energy_eV": null, "electron_affinity_eV": null}, "ground_state": {"method": "r²SCAN+U", "program": "dft", "energy_above_hull_meV_per_atom": 0, "magnetic_order": "antiferromagnetic"}, "notes_on_the_results": {"notes": ["The slab, or the cell that it's set against, may not have kept the crystal's state of spins and orbitals, since the slab has under a quarter of that cell's gap. So its figures are unreliable, and none is given as a value."], "on_the_method": {"known_error": "None applies, since it gives no value."}}, "run_times": {"this_property": ["The learned potential PET-OMat, first guess at the structure, which DFT may not use (18 atoms): 9 s on 4 vCPUs (Intel Xeon).", "The learned potential PET-OMat, screening and relaxations of candidate slabs, 4 runs: from 87 s (at most 96 atoms, 1 face) to 4.4 min (at most 96 atoms, 11 faces) on 16 vCPUs (Intel Xeon), summing to 10 min.", "r²SCAN+U relaxation in a fixed cell, 6 runs (spin-polarised, cell with vacuum): from 1.7 min (54 atoms, 8 k-points, 7 steps) to 5.9 min (90 atoms, 15 k-points, 8 steps) on 16 vCPUs (Intel Xeon), summing to 20 min.", "r²SCAN+U single point, 12 runs (spin-polarised): from 22 s (36 atoms, 36 k-points) to 5.8 min (90 atoms, 24 k-points, cell with vacuum) on 16 vCPUs (Intel Xeon), summing to 26 min.", "r²SCAN+U single point with band energies, 3 runs (spin-polarised, cell with vacuum): from 5.2 min (108 atoms, 12 k-points, bands at 29 k-points) to 12 min (90 atoms, 24 k-points, bands at 22 k-points) on 16 vCPUs (Intel Xeon), summing to 25 min.", "r²SCAN+U single point with band energies (18 atoms, 48 k-points, bands at 1 k-point, spin-polarised): 25 s on 4 vCPUs (Intel Xeon).", "HSE06 single point with band energies (18 atoms, 48 k-points, bands at 4 k-points, spin-polarised): 57 s on 16 vCPUs (AMD EPYC).", "HSE06 single point, 3 runs (spin-polarised, cell with vacuum): from 6.0 min (72 atoms, 6 k-points) to 21 min (72 atoms, 8 k-points) on 16 vCPUs (Intel Xeon), summing to 38 min.", "Together these used 32 vCPU-hours.", "These runs were for 3 cuts of its faces together."]}}